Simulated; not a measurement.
{"formula": "Cs2K4Cu2O5", "space_group": "C2", "property": "altermagnetism and spin splitting", "method": {"name": "r²SCAN+U (U = 3 eV on Cu)", "program": "dft", "known_error": "Its classing of a given order agreed with a second analysis for all 137 antiferromagnets in our tests, so it is as sure as the calculated order and structure."}, "notes": ["The remaining notes are on the crystal's structure and ground state.", "In our tests on ten oxides and oxychlorides of divalent Cu, the gap in r²SCAN with a U missed measured ones by 0.4 eV on average, and was from 1.0 too narrow to 0.4 too wide.", "r²SCAN+U can choose the wrong magnetic order, or give one to a crystal that really has none.", "With a U, an order of the d orbitals can distort a crystal far more than it really does."], "values": {"is_altermagnet": false, "largest_spin_moment_within_a_sphere_μB": 0.56, "best_other_order_less_best_altermagnet_meV_per_magnetic_atom": -9.3}, "structure": {"cell": {"a": 6.961, "b": 11.302, "c": 6.816, "beta": 90.29}, "sites": [["Cs", "4c", 0.1681, 0, 0.2983], ["K", "2a", 0, 0.2672, 0], ["K", "2a", 0, 0.7374, 0], ["K", "2b", 0, 0.2788, 0.5], ["K", "2b", 0, 0.7156, 0.5], ["Cu", "4c", 0.1973, 0.4988, 0.1901], ["O", "2a", 0, 0.5093, 0], ["O", "4c", 0.2029, 0.8586, 0.7177], ["O", "4c", 0.2069, 0.1461, 0.7346]], "relaxed_in": "r²SCAN+U (U = 3 eV on Cu)", "starting_structure": "a calculated one from the Open Quantum Materials Database"}, "ground_state": {"method": "r²SCAN+U", "program": "dft", "energy_above_hull_meV_per_atom": 24, "magnetic_order": "antiferromagnetic"}, "notes_on_the_results": {"notes": ["In the calculated order, spins are parallel out to 3.77 Å, and opposed in all of the Cu–Cu pairs at 4.96 Å and in none at 5.05 Å. The real crystal's pattern can be another.", "It isn't an altermagnet, since a translation takes one spin's atoms to the other's, which makes the two spins' bands the same at every k-point. Of the orders that were searched, the best altermagnet lies 9.3 meV per Cu higher. That compares the best order of each sort on the structure and k-points of the search's rougher runs, and so leaves out what each gains by relaxing.", "The remaining notes are on the crystal's structure and ground state.", "The crystal's relaxation began in space group C2/m with 13 atoms in the primitive cell, and didn't keep that symmetry."]}}